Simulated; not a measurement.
{"formula": "Y3Cu2Au", "space_group": "P4/mmm", "property": "Mössbauer parameters", "of": {"nucleus": "197Au"}, "method": {"name": "r²SCAN", "program": "dft", "known_error": "Those of linear gold(I) were 11 to 38% too small, and those of square-planar gold(III) up to 1.9 mm/s off, most of all where the measured one is near zero."}, "notes": ["Spin–orbit coupling is left out, which can move the gradients at and beside Au. In our tests it moved some heavy elements' by next to nothing, and Bi's in Bi₂Se₃ by over half.", "The line was fitted to shifts from −1.47 to +2.45 mm/s, so one outside that range may be further off."], "values": {"sites": {"Au": {"isomer_shift_mm_per_s": null, "quadrupole_splitting_mm_per_s": -0.75, "Vzz_1e21_V_per_m2": -7.08, "asymmetry": 0, "Vzz_axis": "along c"}}}, "structure": {"cell": {"a": 3.509, "c": 10.509}, "sites": [["Y", "1a", 0, 0, 0], ["Y", "2g", 0, 0, 0.3269], ["Cu", "2h", 0.5, 0.5, 0.1618], ["Au", "1d", 0.5, 0.5, 0.5]], "relaxed_in": "r²SCAN", "starting_structure": "a calculated one from the Alexandria database"}, "ground_state": {"method": "r²SCAN", "program": "dft", "energy_above_hull_meV_per_atom": 29, "magnetic_order": "none"}, "notes_on_the_results": {"notes": ["The parameters are for atoms at rest. Velocities are for the γ ray of 77.3 keV. The splitting has the sign of eQVzz, for the ground level's tabulated quadrupole moment Q of +547 mb (Stone, IAEA, INDC(NDS)-0833, 2021).", "At Au the isomer shift comes out as +6.27 mm/s.", "By Löwdin's projections in the DFT code, Au's d orbitals hold 9.59 electrons, and dxy + dx²−y² − (dxz + dyz)/2 − dz² is +0.01, with z along the axis of Vzz. These counts move charge from anions to cations, so they compare only between sites with like neighbours, and to about 0.03 electron. A positive imbalance makes Vzz more positive, but uneven p orbitals, which aren't counted, often outweigh it.", "The isomer shift is against a source in Pt, from the density at the nucleus by a straight line that is fitted to the measured shifts of 12 sites. It misses those by nearly a fifth of their range, so the shift isn't given as a value."]}, "run_times": {"this_property": ["r²SCAN single point with electric field gradients (6 atoms, 3,240 k-points): 67 s on 4 vCPUs (Intel Xeon).", "r²SCAN single point with electric field gradients on a coarser k-mesh as a check (6 atoms, 1,352 k-points): 20 s on 4 vCPUs (Intel Xeon).", "r²SCAN single point (6 atoms, 726 k-points): 19 s on 4 vCPUs (AMD EPYC).", "Together these used 7.1 vCPU-minutes."]}}